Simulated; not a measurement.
{"formula": "BaHfN2", "space_group": "P4/nmm", "property": "lattice thermal conductivity", "of": {"temperature_K": 300}, "method": {"name": "the phonons' Boltzmann equation with three-phonon, four-phonon and isotope scattering, and wave-like tunnelling between branches, on forces from r²SCAN", "program": "The DFT code, phono3py 4.13 and FourPhonon 1.3, with our own scripts for the force constants", "known_error": "In our test of r²SCAN near 300 K on 44 crystals that are bonded in three dimensions, it lay typically 13% above single crystals' measured values and 50% above polycrystals', and one in ten was off by a factor of 2."}, "notes": ["The crystal is taken as perfectly ordered, and any mixing of its elements on one kind of site, as in a solid solution, would usually lower the conductivity, and greatly if their masses differ widely.", "The conductivity is a mean over directions, for the perfect lattice as it is at 0 K, whether or not that survives to this temperature.", "The force constants were fitted to the forces in 90 randomly displaced supercells, with Born charges found by perturbation theory with r²SCAN.", "The strongest bonds set the cubic forces' share, which says little of a loosely held atom.", "The carriers' medians are weighted by the heat that each mode carries, and that of the free path needn't be the product of the other two. These medians follow whichever modes still carry the heat, so more scattering can raise them.", "Branches are counted from the lowest at each wavevector.", "The phonons' mesh has 1,183 wavevectors, and a listed mode's share of the heat is that of all its equivalent wavevectors together. The modes nearest Γ also stand for the longer waves that the mesh misses, so their shares, and those of the lowest frequencies, depend on the mesh.", "Tunnelling between branches is in the conductivity, and is left out of the shares of the heat and of the medians.", "The grains' walls are taken to scatter every phonon. The values by axis within one grain have the bulk crystal's tunnelling.", "Wavevectors q are in the reciprocal axes of the conventional cell.", "The values leave out spin–orbit coupling.", "The remaining notes are on the crystal's structure and ground state.", "The gap in r²SCAN is typically 20 to 30% too narrow, by our tests."], "caution": "Some of these results are doubtful; see the notes after them.", "values": {"conductivity_W_per_m_K": 6.4, "conductivity_by_axis_W_per_m_K": {"a": 7.6, "b": 7.6, "c": 4.2}, "isotopically_pure_conductivity_W_per_m_K": 6.5, "conductivity_in_100_nm_grains_W_per_m_K": 4.9, "conductivity_by_axis_within_one_100_nm_grain_W_per_m_K": {"a": 5.8, "b": 5.8, "c": 3.1}, "frequency_below_which_heat_is_carried_in_100_nm_grains_cm-1": {"50%": 95, "90%": 433}, "percent_of_heat_by_the_lowest_three_branches_in_100_nm_grains": 39, "lattice_thermal_diffusivity_mm2_per_s": 3.4, "isochoric_heat_capacity_MJ_per_m3_K": 1.91, "heat_carriers": {"median_free_path_nm": 14, "median_speed_km_per_s": 2.2, "median_lifetime_ps": 7.7, "percent_of_heat_capacity_that_carries_half_the_heat": 5.0}, "frequency_below_which_heat_is_carried_cm-1": {"50%": 72, "90%": 391}, "percent_of_heat_by_frequency_cm-1": {"0 to 100": 64, "100 to 200": 16, "200 to 300": 5, "300 to 400": 5, "400 to 500": 4, "500 to 600": 4, "over 600": 1}, "percent_of_heat_by_branch": {"1": 21, "2": 13, "3": 16, "4": 4, "5": 6, "6": 4, "7 to 24": 35}, "modes_that_carry_the_most_heat": [{"branch": 3, "at": "q = (1/13, 0, 0)", "equivalent_wavevectors": 4, "frequency_cm-1": 29, "speed_km_per_s": 4.5, "lifetime_ps": 45, "percent_of_heat": 2.7}, {"branch": 1, "at": "q = (1/13, 0, 0)", "equivalent_wavevectors": 4, "frequency_cm-1": 14, "speed_km_per_s": 2.4, "lifetime_ps": 140, "percent_of_heat": 2.3}, {"branch": 3, "at": "q = (1/13, 0, 1/7)", "equivalent_wavevectors": 8, "frequency_cm-1": 37, "speed_km_per_s": 4.3, "lifetime_ps": 23, "percent_of_heat": 2.2}, {"branch": 3, "at": "q = (1/13, 1/13, 1/7)", "equivalent_wavevectors": 8, "frequency_cm-1": 51, "speed_km_per_s": 4.7, "lifetime_ps": 17, "percent_of_heat": 1.7}, {"branch": 2, "at": "q = (1/13, 0, 1/7)", "equivalent_wavevectors": 8, "frequency_cm-1": 25, "speed_km_per_s": 3.1, "lifetime_ps": 33, "percent_of_heat": 1.5}, {"branch": 2, "at": "q = (1/13, 0, 0)", "equivalent_wavevectors": 4, "frequency_cm-1": 22, "speed_km_per_s": 3.3, "lifetime_ps": 44, "percent_of_heat": 1.5}, {"branch": 3, "at": "q = (1/13, 1/13, 0)", "equivalent_wavevectors": 4, "frequency_cm-1": 48, "speed_km_per_s": 5.1, "lifetime_ps": 20, "percent_of_heat": 1.3}, {"branch": 1, "at": "q = (1/13, 0, 1/7)", "equivalent_wavevectors": 8, "frequency_cm-1": 19, "speed_km_per_s": 2.2, "lifetime_ps": 58, "percent_of_heat": 1.3}], "heat_capacity_weighted_anharmonic_linewidth_percent_of_frequency": 1.7, "cubic_forces_at_classical_thermal_displacements_percent_of_harmonic": 14, "four_phonon_percent_of_heat_carrying_phonons_scattering": 11, "tunnelling_percent_of_conductivity": 3}, "structure": {"origin_choice": 2, "cell": {"a": 4.132, "c": 8.394}, "sites": [["Ba", "2c", 0.25, 0.25, 0.3486], ["Hf", "2c", 0.25, 0.25, 0.9145], ["N", "2a", 0.75, 0.25, 0], ["N", "2c", 0.25, 0.25, 0.679]], "relaxed_in": "r²SCAN", "starting_structure": "a calculated one from the Materials Project"}, "ground_state": {"method": "r²SCAN", "program": "dft", "energy_above_hull_meV_per_atom": 0, "magnetic_order": "none"}, "notes_on_the_results": {"notes": ["The conductivity would be 14% higher without four-phonon scattering, and 2% lower in the relaxation-time approximation.", "Our own correction for the longest sound waves, which phono3py's mesh samples poorly, gives 8% of the conductivity.", "Tunnelling isn't calculated again for the mean values without four-phonon scattering, with one isotope of each element and in grains, but is held at 0.19 W/(m K).", "By the fitted force constants, the lowest optical mode at Γ is 70 cm⁻¹, moving the atoms mostly perpendicular to c, with 60% of its kinetic energy on Ba and 34% on Hf; and the lowest mode of the waves that double the cell, at Z, is 35 cm⁻¹, moving the atoms mostly perpendicular to c, with 75% of its kinetic energy on Hf, 14% on Ba and 12% on N. Under 40 cm⁻¹ the fit can be off by tens of cm⁻¹, and can hide a weak instability.", "A separate calculation of its harmonic spectrum, by frozen waves, found no imaginary mode at its own wavevectors."]}, "run_times": {"this_property": ["Drawing of randomly displaced supercells: 1 s on 4 vCPUs (AMD EPYC).", "r²SCAN single point, 82 runs: from 12 s (24 atoms, 12 k-points) to 37 s (32 atoms, 12 k-points) on 4 vCPUs (AMD EPYC), summing to 33 min.", "r²SCAN single point, 12 runs: from 11 s (40 atoms, 12 k-points) to 26 s (40 atoms, 3×3×3 k-mesh) on 16 vCPUs (AMD EPYC), summing to 3.1 min.", "r²SCAN DFPT permittivity and Born charges with their ground state (8 atoms, 100 k-points, further k-points of its own for the field's response): 47 s on 4 vCPUs (AMD EPYC).", "phono3py and FourPhonon, phonon Boltzmann transport with three-phonon scattering and randomly sampled four-phonon processes, after a fit of force constants to given forces (8 atoms, 1,183 three-phonon q-points): 2.2 min on 16 vCPUs (AMD EPYC).", "Together these used 3.7 vCPU-hours."]}}